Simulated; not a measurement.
{"formula": "Ba3Cr2O7", "space_group": "P-1", "property": "electric field gradients and quadrupole couplings", "method": {"name": "r²SCAN+U (U = 1 eV on Cr)", "program": "dft", "known_error": "In our tests on 74 crystals, none a known magnet or with a U, 83 quadrupole couplings lay typically 10% from the measured ones, but small ones can be far off, and in four salts with nearly degenerate d orbitals Fe's Mössbauer splittings were mostly 1.6 to 3 times too large."}, "notes": ["The gradients are for atoms at rest. Vzz is the tensor's principal value of largest size. A coupling is the size of eQVzz/h, for the isotope's tabulated quadrupole moment Q (Stone, IAEA, INDC(NDS)-0833, 2021). A site's number counts its element's sites in the structure's order.", "The gradients are those of the magnetic state, whose order, uneven filling of the orbitals or slight distortion can give a site a gradient or an asymmetry that the structure's symmetry forbids. Where it makes a site's atoms differ, the largest is given. An NQR line leaves out the hyperfine field of that order, which would split it.", "The remaining notes are on the crystal's structure and ground state.", "r²SCAN+U can choose the wrong magnetic order, or give one to a crystal that really has none.", "With a U, an order of the d orbitals can distort a crystal far more than it really does."], "caution": "Some of these results are doubtful; see the notes after them.", "structure": {"cell": {"a": 4.022, "b": 7.926, "c": 10.769, "alpha": 100.82, "beta": 100.67, "gamma": 90.12}, "sites": [["Ba", "2i", 0.317, 0.1615, 0.6383], ["Ba", "2i", 0.3184, 0.6621, 0.6377], ["Ba", "2i", 0.4989, 0.2574, 0.9994], ["Cr", "2i", 0.0966, 0.5377, 0.1901], ["Cr", "2i", 0.105, 0.0358, 0.1832], ["O", "1a", 0, 0, 0], ["O", "1c", 0, 0.5, 0], ["O", "2i", 0.0927, 0.3047, 0.1862], ["O", "2i", 0.0946, 0.7981, 0.186], ["O", "2i", 0.1764, 0.0939, 0.3627], ["O", "2i", 0.1849, 0.5974, 0.3694], ["O", "2i", 0.4039, 0.4553, 0.8085], ["O", "2i", 0.4181, 0.9558, 0.8149]], "relaxed_in": "r²SCAN+U (U = 1 eV on Cr)", "starting_structure": "a guess, made by putting other elements into a structure that a learned potential had relaxed, and scaling its cell"}, "values": {"sites": {"Ba1": {"Vzz_1e21_V_per_m2": -1.63, "asymmetry": 0.45, "isotope": "137Ba", "quadrupole_coupling_size_MHz": 9.29, "highest_NQR_line_MHz": 4.8}, "Ba2": {"Vzz_1e21_V_per_m2": 2.67, "asymmetry": 0.89, "isotope": "137Ba", "quadrupole_coupling_size_MHz": 15.2, "highest_NQR_line_MHz": 8.55}, "Ba3": {"Vzz_1e21_V_per_m2": -2.33, "asymmetry": 0.53, "isotope": "137Ba", "quadrupole_coupling_size_MHz": 13.3, "highest_NQR_line_MHz": 6.96}, "Cr1": {"Vzz_1e21_V_per_m2": -7.3, "asymmetry": 0.7, "isotope": "53Cr", "quadrupole_coupling_size_MHz": 26.5, "highest_NQR_line_MHz": 14.3}, "Cr2": {"Vzz_1e21_V_per_m2": -1.58, "asymmetry": 0.7, "isotope": "53Cr", "quadrupole_coupling_size_MHz": 5.73, "highest_NQR_line_MHz": 3.09}, "O1": {"Vzz_1e21_V_per_m2": 3.25, "asymmetry": 0.44, "Vzz_axis": "at 24° to its shortest bond (to Cr)", "isotope": "17O", "quadrupole_coupling_size_MHz": 2.01, "highest_NQR_line_MHz": 0.583}, "O2": {"Vzz_1e21_V_per_m2": 6.81, "asymmetry": 0.8, "Vzz_axis": "towards a neighbouring Cr", "isotope": "17O", "quadrupole_coupling_size_MHz": 4.22, "highest_NQR_line_MHz": 1.15}, "O3": {"Vzz_1e21_V_per_m2": 7.13, "asymmetry": 0.91, "Vzz_axis": "along b (towards a neighbouring Cr)", "isotope": "17O", "quadrupole_coupling_size_MHz": 4.42, "highest_NQR_line_MHz": 1.19}, "O4": {"Vzz_1e21_V_per_m2": 8.3, "asymmetry": 0.33, "Vzz_axis": "along b (towards a neighbouring Cr)", "isotope": "17O", "quadrupole_coupling_size_MHz": 5.14, "highest_NQR_line_MHz": 1.51}, "O5": {"Vzz_1e21_V_per_m2": 3.99, "asymmetry": 0.1, "Vzz_axis": "towards a neighbouring Cr", "isotope": "17O", "quadrupole_coupling_size_MHz": 2.47, "highest_NQR_line_MHz": 0.739}, "O6": {"Vzz_1e21_V_per_m2": -5.03, "asymmetry": 0.74, "Vzz_axis": "along a", "isotope": "17O", "quadrupole_coupling_size_MHz": 3.11, "highest_NQR_line_MHz": 0.859}, "O7": {"Vzz_1e21_V_per_m2": 8.98, "asymmetry": 0.1, "Vzz_axis": "along a (towards a neighbouring Cr)", "isotope": "17O", "quadrupole_coupling_size_MHz": 5.56, "highest_NQR_line_MHz": 1.66}, "O8": {"Vzz_1e21_V_per_m2": 8.74, "asymmetry": 0.1, "Vzz_axis": "along a (towards a neighbouring Cr)", "isotope": "17O", "quadrupole_coupling_size_MHz": 5.41, "highest_NQR_line_MHz": 1.62}}}, "ground_state": {"method": "r²SCAN+U", "program": "dft", "energy_above_hull_meV_per_atom": 89, "magnetic_order": "antiferromagnetic"}, "notes_on_the_results": {"notes": ["By Löwdin's projections, O4's p orbital along the axis of Vzz holds 1.53 electrons, and the two across it 1.70 each on average; O7's p orbital along the axis of Vzz holds 1.54 electrons, and the two across it 1.72 each on average; O8's p orbital along the axis of Vzz holds 1.53 electrons, and the two across it 1.71 each on average. These counts move charge from anions to cations, so they compare only between sites with like neighbours, and to about 0.03 electron. In our tests an imbalance of under 0.2 electron followed the gradient poorly.", "Where the asymmetry is near 1, Vzz's sign and axis say little.", "The remaining notes are on the crystal's structure and ground state.", "The crystal's relaxation began in space group I4/mmm with 12 atoms in the primitive cell, and didn't keep that symmetry.", "The pattern of the opposed spins is in doubt, since the order that was lowest in rougher runs seems to lack a change of structure by which the ground state gained.", "Against the structure on which the magnetic orders were first compared, the lowest one's relaxation strains the crystal by up to 1.5% and shifts atoms by up to 0.10 Å.", "The electrons with a U may settle in several states, and this is the lowest that a search found in this cell.", "In our tests on oxides of tetravalent or pentavalent Cr, so narrow a gap in r²SCAN with a U was typically a quarter of HSE06's. So it may be several times too narrow, though the only one that we could set against measurement was too wide."]}, "run_times": {"this_property": ["r²SCAN+U single point with electric field gradients (48 atoms, 240 k-points, spin-polarised): 3.6 min on 32 vCPUs (AMD EPYC).", "r²SCAN+U single point (48 atoms, 240 k-points, spin-polarised): 8.0 min on 32 vCPUs (AMD EPYC).", "Together these used 6.2 vCPU-hours."]}}